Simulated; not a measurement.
{"formula": "TiNi3Zn2", "space_group": "P-3m1", "property": "electric field gradients and quadrupole couplings", "method": {"name": "r²SCAN", "program": "our DFT code", "known_error": "In our tests on 74 crystals, none a known magnet or with a U, 83 quadrupole couplings lay typically 10% from the measured ones, but small ones can be far off, and in four salts with nearly degenerate d orbitals Fe's Mössbauer splittings were mostly 1.6 to 3 times too large."}, "notes": ["The gradients are for atoms at rest. Vzz is the tensor's principal value of largest size. A coupling is the size of eQVzz/h, for the isotope's tabulated quadrupole moment Q (Stone, IAEA, INDC(NDS)-0833, 2021). A site's number counts its element's sites in the structure's order.", "The gradients are those of the magnetic state, whose order, uneven filling of the orbitals or slight distortion can give a site a gradient or an asymmetry that the structure's symmetry forbids. Where it makes a site's atoms differ, the largest is given. An NQR line leaves out the hyperfine field of that order, which would split it."], "caution": "Some of these results are doubtful; see the notes after them.", "values": {"sites": {"Ti": {"Vzz_1e21_V_per_m2": 0.12, "asymmetry": 0.0, "isotope": "49Ti", "quadrupole_coupling_size_MHz": 0.737, "highest_NQR_line_MHz": 0.158}, "Ni1": {"Vzz_1e21_V_per_m2": -1.72, "asymmetry": 0.0, "isotope": "61Ni", "quadrupole_coupling_size_MHz": 6.75, "highest_NQR_line_MHz": 3.37}, "Ni2": {"Vzz_1e21_V_per_m2": 3.79, "asymmetry": 0.0, "isotope": "61Ni", "quadrupole_coupling_size_MHz": 14.8, "highest_NQR_line_MHz": 7.41}, "Ni3": {"Vzz_1e21_V_per_m2": -0.41, "asymmetry": 0.0, "isotope": "61Ni", "quadrupole_coupling_size_MHz": 1.61, "highest_NQR_line_MHz": 0.805}, "Zn1": {"Vzz_1e21_V_per_m2": -0.1, "asymmetry": 0.0, "Vzz_axis": "along c (towards a neighbouring Ni)", "isotope": "67Zn", "quadrupole_coupling_size_MHz": 0.287, "highest_NQR_line_MHz": 0.086}, "Zn2": {"Vzz_1e21_V_per_m2": -0.13, "asymmetry": 0.0, "Vzz_axis": "along c (towards a neighbouring Ni)", "isotope": "67Zn", "quadrupole_coupling_size_MHz": 0.378, "highest_NQR_line_MHz": 0.113}, "Zn3": {"Vzz_1e21_V_per_m2": 0.39, "asymmetry": 0.0, "Vzz_axis": "along c (towards a neighbouring Ni)", "isotope": "67Zn", "quadrupole_coupling_size_MHz": 1.16, "highest_NQR_line_MHz": 0.349}}}, "structure": {"cell": {"a": 4.091, "c": 9.986}, "sites": [["Ti", "2d", "1/3", "2/3", 0.1694], ["Ni", "2c", 0, 0, 0.254], ["Ni", "2d", "1/3", "2/3", 0.4165], ["Ni", "2d", "1/3", "2/3", 0.916], ["Zn", "1a", 0, 0, 0], ["Zn", "1b", 0, 0, 0.5], ["Zn", "2d", "1/3", "2/3", 0.6654]], "relaxed_in": "r²SCAN", "starting_structure": "a calculated one from the Alexandria database"}, "ground_state": {"method": "r²SCAN", "program": "our DFT code", "energy_above_hull_meV_per_atom": 16, "magnetic_order": "ferrimagnetic", "kind_of_order_is_decided_in_this_method": false}, "notes_on_the_results": {"notes": ["At Zn1, a coarser mesh of k-points changes the gradient by 13%.", "The gradient at Ni1, Ni2 and Ni3 is less sure than the known error says. In our repeats of gradients over 0.3 × 10²¹ V/m² that passed our other checks, our DFT code's and VASP's sizes differed by over a quarter at 17 of 48 sites of Ni and 12 of 44 of Ir, against 4% of all others.", "At Ti, Ni1, Ni2 and Ni3, a coarser mesh of k-points may change the gradient by up to a quarter, or by 0.04 × 10²¹ V/m² where it is small.", "The remaining notes are on the crystal's structure and ground state.", "DFT often gives a metal weak moments that the real one lacks, so this one's may not be real."]}, "run_times": {"this_property": ["Our DFT code, r²SCAN single point with electric field gradients, 2 runs (12 atoms, spin-polarised): 39 s (576 k-points) and 73 s (1,701 k-points) on 16 vCPUs (AMD EPYC)."]}}